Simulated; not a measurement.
{"formula": "Na3InCl6", "space_group": "P-31c", "property": "Seebeck coefficient against doping and temperature", "of": {"carriers": "holes"}, "method": {"name": "Boltzmann equation at a constant relaxation time, on HSE06's bands with spin–orbit coupling", "program": "The DFT code and BoltzTraP2 26.3.1", "known_error": "In our only tests with gaps over 1 eV in r²SCAN, on three oxides and TiCoSb, whose gaps reach 2.2 eV, it fell short of all 14 measured coefficients, typically by a third. Our tests had bands that were fitted to HSE06's levels at fewer k-points. Our checks add no k-points between the lines that a note describes, so a value can occasionally be off by several times what they show, above all where many bands cross near an edge, as in a supercell."}, "notes": ["Each mass is that of one parabolic band with as many holes and the same conductivity or Seebeck coefficient.", "The values without an axis are for grains of all orientations side by side.", "While one sign of carrier conducts, the coefficient depends on how the relaxation time changes with energy, and not on its length. The second set of values has scattering in proportion to the density of states, which in doped crystals missed measurements by more, nearly always falling short, and sometimes had the wrong sign.", "Doping only moves the Fermi level in the static crystal's bands, which is crude at 10²¹ per cm³. Phonon drag and polarons are left out, and whether the crystal can be so doped or so heated isn't calculated.", "The remaining notes are on the crystal's structure and ground state.", "The gap of a halide in r²SCAN+rVV10 is typically 25 to 35% too narrow, by our tests."], "caution": "Some of these results are doubtful; see the notes after them.", "values": {"net_doping_per_cm3": [1e+18, 1e+19, 1e+20, 1e+21], "seebeck_coefficient_microvolt_per_K": {"300 K": [807, 608, 410, 213], "600 K": [872, 674, 476, 278], "900 K": [908, 710, 512, 314]}, "seebeck_coefficient_with_scattering_by_density_of_states_microvolt_per_K": {"300 K": [792, 594, 396, 203], "600 K": [868, 670, 472, 275], "900 K": [909, 710, 512, 315]}, "seebeck_coefficient_by_axis_microvolt_per_K": {"a": {"300 K": [null, null, null, null], "600 K": [872, 674, 476, 278], "900 K": [907, 708, 510, 312]}, "c": {"300 K": [null, null, null, null], "600 K": [872, 674, 476, 279], "900 K": [912, 713, 515, 318]}}, "conductivity_over_relaxation_time_1e18_per_ohm_m_s": {"300 K": [null, null, null, null], "600 K": [0.0012, 0.012, 0.12, 1.1], "900 K": [0.00092, 0.0092, 0.092, 0.9]}, "conductivity_over_relaxation_time_by_axis_1e18_per_ohm_m_s": {"a": {"300 K": [null, null, null, null], "600 K": [0.0011, 0.011, 0.11, 1.1], "900 K": [0.0009, 0.009, 0.09, 0.88]}, "c": {"300 K": [null, null, null, null], "600 K": [0.0012, 0.012, 0.12, 1.1], "900 K": [0.00097, 0.0097, 0.096, 0.94]}}, "fermi_level_below_the_valence_band_top_eV": {"300 K": [-0.2, -0.14, -0.08, -0.01], "600 K": [-0.44, -0.32, -0.2, -0.08], "900 K": [-0.7, -0.52, -0.34, -0.16]}, "conductivity_mass_in_electron_masses": {"300 K": [null, null, null, null], "600 K": [24, 24, 24, 25], "900 K": [31, 31, 31, 31]}, "seebeck_mass_in_electron_masses": {"300 K": [11, 11, 11, 11], "600 K": [9.4, 9.4, 9.4, 9.2], "900 K": [8.3, 8.3, 8.3, 8.2]}, "highest_power_factor_over_relaxation_time_1e10_W_per_m_K2_s": {"300 K": null, "600 K": 8.6, "900 K": 8.8}, "doping_at_that_power_factor_per_cm3": {"300 K": null, "600 K": 1e+21, "900 K": 1e+21}, "seebeck_coefficient_at_that_power_factor_microvolt_per_K": {"300 K": null, "600 K": 278, "900 K": 314}, "gap_of_these_bands_eV": 5.36}, "structure": {"cell": {"a": 6.825, "c": 12.326}, "sites": [["Na", "2a", 0, 0, 0.25], ["Na", "4f", "1/3", "2/3", 0.5377], ["In", "2c", "1/3", "2/3", 0.25], ["Cl", "12i", 0.0444, 0.3608, 0.1279]], "relaxed_in": "r²SCAN+rVV10", "starting_structure": "a calculated one from the Materials Project"}, "ground_state": {"method": "r²SCAN+rVV10", "program": "dft", "energy_above_hull_meV_per_atom": 0, "magnetic_order": "none"}, "notes_on_the_results": {"notes": ["The holes are so heavy that they may hop rather than move in bands, which the calculation assumes.", "HSE06's levels were calculated at every k-point. A rough fit to them, from r²SCAN's bands, served only to choose the first of those k-points.", "The bands have a gap of 5.36 eV, against a gap of 4.58 eV in r²SCAN with spin–orbit coupling.", "The sums count the calculated bands' states within 1.2 eV of the band edges, with BoltzTraP2's limit on the Fermi function's argument (fd._FD_XMAX) set to 60. For the second set, our script finds the mean squared velocity at each energy in bins of 0.005 meV, on up to eight randomly shifted k-meshes.", "BoltzTraP2 interpolated the bands from 399 k-points that symmetry leaves distinct, and misses further points near the edges by about 1 meV. The crystal's lattice planes lie up to 12.3 Å apart, so each k-point near a band edge was put on a line of 16 across the zone, at right angles to those planes. As a check, the sums were repeated with lines of half as many, and with a Fourier series that is smoother from one line to the next, each time with other random shifts. That changes the given tables of Seebeck coefficients and conductivities by 5% or less, with a coefficient's size taken as at least 86 μV/K and at most 500. Any that it changes by over 5%, or doesn't give, is null, as is an axis's coefficient wherever its conductivity is. So is any mass or power factor that rests on one, or itself changes by over 10%, or whose best doping isn't settled.", "The highest power factor is sought among the dopings of 10¹⁷ to 10²¹ per cm³ that give the coefficient the carriers' own sign, and leave the Fermi level within 0.5 eV of the gap. At 600 and 900 K it is still rising at one of those limits."]}, "run_times": {"this_property": ["r²SCAN single point, 2 runs (20 atoms): 9 s (32 k-points) and 13 s (75 k-points) on 4 vCPUs (AMD EPYC).", "r²SCAN single point with band energies (20 atoms, 32 k-points, bands at 25 k-points): 6 s on 16 vCPUs (AMD EPYC).", "r²SCAN single point with band energies (20 atoms, 32 k-points, bands at 16 k-points): 16 s on 4 vCPUs (AMD EPYC).", "r²SCAN+SOC single point with band energies, 6 runs (20 atoms, 32 k-points): from 11 s (bands at 3 k-points) to 47 s (bands at 12 k-points) on 16 vCPUs, summing to 2.3 min.", "Gaussian-process model of a hybrid's correction to the bands, 3 runs: 1 to 2 s each on 4 vCPUs, summing to 4 s.", "HSE06+SOC single point with band energies, 4 runs (20 atoms, 12 k-points, light settings): from 84 s (bands at 6 k-points) to 3.2 min (bands at 9 k-points) on 32 vCPUs, summing to 8.5 min.", "HSE06+SOC single point with band energies, 9 runs (20 atoms, 12 k-points, light settings): from 6.6 min (bands at 51 k-points) to 22 min (bands at 52 k-points) on 32 vCPUs (Intel Xeon), summing to 1.8 h.", "BoltzTraP2, band interpolation and Boltzmann transport, 3 runs (20 atoms, 26 bands): from 24 s (203 irreducible k-points) to 29 s (399 irreducible k-points) on 4 vCPUs (AMD EPYC), summing to 79 s.", "Together these used 64 vCPU-hours."]}}